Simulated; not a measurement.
{"film": "amorphous In–Ga oxide (In:Ga = 1:5)", "defect": "one H in an oxygen vacancy", "method": "Plane-wave PAW DFT in VASP 6.6.1, with the potentials In_d, Ga_d_GW, Zn, O and H, at 450 eV, in a periodic amorphous cell of about 72 metal atoms, made self-consistent at the one k-point (¼, ¼, ¼). Each run begins with a rough one in PBEsol, which in a charged cell gives a BRMIX warning, as it starts from neutral atoms. Every run is a single point at a structure that r²SCAN relaxed in our DFT code, in a cell that a learned potential had quenched. A defect's structure is a minimum from a search about one site. It needn't be the lowest there, nor its charge the stable one. The cell has one defect for about 100 O, and a uniform background cancels any charge. Its O are matched to the perfect film's by the least movement, which also names any vacant site, and a distance from the defect is from the nearest of that site and its H. r²SCAN and LAK are meta-GGAs, and HSE06 is a screened hybrid. A quadrupole coupling, as NMR sees it, is C_Q = eQV_zz/h, where V_zz is the largest principal value in size of the electric field gradient at the nucleus, with the atoms at rest and no spin. η is that tensor's asymmetry, from 0 to 1, and near 1 the sign of C_Q means little. Q is 2.85783 for ²H, −25.58 for ¹⁷O, 772 for ¹¹⁵In, 107 for ⁷¹Ga and 122 for ⁶⁷Zn, in mb (Pyykkö, Mol. Phys. 116, 1328, 2018), the last good to 8%. The cores are frozen, so their polarisation is left out. The atoms described are any H, any hydroxyl's O, the nearest metal to any H on metal and, where electrons are trapped, the nearby metal or pair of metals whose spheres gain most s electrons in r²SCAN. Beside an H, those must also match the metals that hold the electrons in our DFT code. If that leaves no O or no metal, the most changed one is added, which is that within 4 Å whose 1s level the defect moves most, up or down. In, Ga and Zn count as bonded to O within 2.65, 2.35 and 2.5 Å, and to H within 2.45, 2.2 and 2.25, and H to O within 1.3.", "film's_making": "The film is modelled by 8 cubic, periodic and stoichiometric cells of 180 atoms, with no surface and no hydrogen of their own. A learned potential cooled each from a melt, at 10 K/ps from 1,900 to 700 K, at no pressure. r²SCAN relaxed the cells to zero pressure, though a cube keeps a shear stress of about 1 GPa, and aged them: it put a vacancy (neutral, and +2) or a proton at each O, or a hydride beside each metal atom, relaxed, undid that and relaxed again, and kept any form that was over 0.04 eV lower with no O–O or metal–metal bond. A wider search can still find lower ones. A sputtered or ALD film isn't made so, and its structure may differ.", "known_errors": "Against PySCF's r²SCAN with all electrons in 11 small molecules, the gradients at In, Ga and Zn were on average 10 to 12% too small with the usual potentials, and 2 to 4% with semicore ones, which free the next s and p shells. With either they were about 4% too small at O, and 3% too large at H. In four cells of amorphous InGaZnO₄, semicore potentials raised In's by 10%, Ga's by 9% and Zn's by 4%. No value here is corrected for that. In five defects' cells with the usual potentials, a cutoff of 600 eV or four k-points moved an element's in r²SCAN by under 1% on average. No larger cell was tried, and no second code has repeated a film.", "lab_check": "Against seven measured couplings of Zn, Ga and O in crystalline oxides and hydroxides, r²SCAN's median miss was 20%, which misses our bar of 15%, LAK's 20% and HSE06's 18%. r²SCAN's were 20 to 26% too small at three Ga, 43% at the one Zn, and up to 17% too large at three O. With semicore potentials, which we tried afterwards, its median miss was 18%. We found none at In or H, or in a film.", "series": "Quadrupole couplings: single H atoms in oxygen vacancies in amorphous In–Ga oxide (In:Ga = 1:5)", "cell": {"name": "cell 2, site 125", "atoms_with_no_defect": "In12 Ga60 O108", "side_Å": 12.98, "film's_density_g/cm³": 5.5}, "charge": "−1", "hydrogen_is": "H on metal", "metals_about_the_vacant_site_in_the_perfect_film": "Ga3", "atoms_within_4_Å_of_the_defect_or_described_below,_by_their_numbers_in_this_cell,_xyz_in_Å": "the vacant site: 0.15 -0.19 -0.30; H 179: 0.00 0.00 0.00; Ga 48: 1.17 1.06 0.57; Ga 35: -1.27 -0.77 0.84; Ga 57: 1.60 -1.16 -1.58; O 117: 2.16 0.53 -1.14; O 125: 0.04 -1.41 -2.56; O 112: -2.23 -1.27 -0.80; O 126: -0.16 1.93 1.90; O 132: 1.80 -2.36 -0.22; O 96: -0.51 -0.66 2.70; O 104: 2.35 0.16 1.66; O 162: -0.90 -2.58 1.24; O 109: 1.43 2.81 0.15; Ga 64: -1.52 -2.40 -2.08; Ga 51: -0.60 0.99 3.47; O 101: -0.25 1.33 -3.62; Ga 55: -0.20 3.64 1.14; In 1: -3.58 0.28 1.40; Ga 40: -0.25 -0.47 -4.13; In 10: 3.31 -1.79 1.28; O 100: 2.86 -1.68 -2.82", "about_this_form": ["Its H is bonded as at charge +1, and metals nearby trap the two further electrons. Except in Ga-rich films with no In, such forms nearly always lie over their site's form at +1 in HSE06, even with the Fermi level at the conduction edge."], "nuclei": [{"nucleus": "²H of atom 179", "is": "an H on metal", "neighbours_(and_how_many_O_each_metal_has)": "Ga at 1.68 Å (4 O), Ga at 1.71 Å (3 O); nearest O at 2.50 and 2.69 Å", "C_Q_MHz": {"r²SCAN": 0.075, "LAK": 0.078, "HSE06": 0.078}, "η": {"r²SCAN": 0.36, "LAK": 0.37, "HSE06": 0.35}}, {"nucleus": "¹⁷O of atom 117", "is": "the most changed O within 4 Å", "neighbours_(and_how_many_O_each_metal_has)": "Ga at 1.83 Å (4 O), Ga at 1.90 Å (4 O), Ga at 2.05 Å (4 O)", "from_the_defect_Å": 2.29, "in_the_perfect_film": "Ga at 1.82 Å (4 O), Ga at 1.87 Å (5 O), Ga at 2.01 Å (5 O)", "moved_from_there_Å": 0.21, "in_the_perfect_film_in_r²SCAN": {"C_Q_MHz": 4.38, "η": 0.98}, "C_Q_MHz": {"r²SCAN": 5.37, "LAK": 5.0, "HSE06": 5.59}, "η": {"r²SCAN": 0.75, "LAK": 0.79, "HSE06": 0.74}}, {"nucleus": "⁷¹Ga of atom 48", "is": "the nearest metal to an H on metal", "neighbours": "O at 1.82, 1.84, 2.05 and 2.07 Å; H at 1.68 Å; nearest metal Ga at 2.97 Å", "from_the_defect_Å": 1.68, "in_the_perfect_film": "O at 1.82, 1.85, 1.86, 2.01 and 2.18 Å; nearest metal Ga at 2.87 Å", "moved_from_there_Å": 0.17, "in_the_perfect_film_in_r²SCAN": {"C_Q_MHz": 21.0, "η": 0.99}, "C_Q_MHz": {"r²SCAN": -16.8, "LAK": -17.0, "HSE06": -17.7}, "η": {"r²SCAN": 0.59, "LAK": 0.63, "HSE06": 0.56}}, {"nucleus": "¹¹⁵In of atom 1", "is": "a metal with a share of the trapped electrons", "neighbours": "O at 2.15, 2.21, 2.21 and 2.56 Å; nearest metal Ga at 2.59 Å", "from_the_defect_Å": 3.85, "in_the_perfect_film": "O at 2.09, 2.10, 2.11, 2.17, 2.25 and 2.39 Å; nearest metal Ga at 2.92 Å", "moved_from_there_Å": 1.19, "s_electrons_gained_in_r²SCAN": 0.25, "in_the_perfect_film_in_r²SCAN": {"C_Q_MHz": 242, "η": 0.52}, "C_Q_MHz": {"r²SCAN": 424, "LAK": 426, "HSE06": 442}, "η": {"r²SCAN": 0.9, "LAK": 0.96, "HSE06": 0.93}}, {"nucleus": "⁷¹Ga of atom 35", "is": "a metal with a share of the trapped electrons", "neighbours": "O at 1.88, 1.97 and 2.02 Å; H at 1.71 Å; nearest metal In at 2.59 Å", "from_the_defect_Å": 1.71, "in_the_perfect_film": "O at 1.80, 1.84, 1.86 and 1.87 Å; nearest metal Ga at 2.76 Å", "moved_from_there_Å": 0.27, "s_electrons_gained_in_r²SCAN": 0.05, "in_the_perfect_film_in_r²SCAN": {"C_Q_MHz": 17.8, "η": 0.73}, "C_Q_MHz": {"r²SCAN": 15.9, "LAK": 16.1, "HSE06": 16.8}, "η": {"r²SCAN": 0.65, "LAK": 0.74, "HSE06": 0.64}}], "other_atoms_within_4_Å": {"columns": "the atom (and its neighbours), its distance from the defect in Å, C_Q in MHz in the perfect film in r²SCAN, the same here in r²SCAN, LAK and HSE06, and η here in r²SCAN", "rows": ["Ga 57 (4 O, was 5 O) 2.17 7.4 10.9 11.1 11.4 0.77", "O 125 (Ga3) 2.58 6.03 6.29 5.87 6.49 0.34", "O 112 (Ga3, was InGa2) 2.67 5.43 5.45 5.06 5.60 0.11", "O 126 (Ga3) 2.71 4.86 5.26 4.91 5.46 0.53", "O 132 (In2Ga) 2.73 5.46 5.74 5.35 5.97 0.54", "O 96 (Ga3) 2.83 4.99 4.30 4.01 4.43 0.37", "O 104 (InGa2) 2.89 4.70 5.01 4.67 5.18 0.38", "O 162 (Ga3, was InGa3) 3.00 -2.19 -2.73 -2.58 -2.87 0.75", "O 109 (Ga3) 3.16 -4.46 -4.53 -4.26 -4.71 0.33", "Ga 64 (5 O, was 4 O) 3.30 16.7 -27.3 -27.4 -28.4 0.66", "Ga 51 (4 O) 3.66 14.8 14.2 14.0 14.5 0.95", "O 101 (Ga3) 3.67 4.97 4.94 4.62 5.10 0.03", "Ga 55 (5 O) 3.82 -12.4 -9.8 -9.9 -10.2 0.77", "Ga 40 (4 O) 3.86 -9.4 -14.7 -14.8 -15.4 0.25", "In 10 (6 O) 3.88 98 138 137 144 0.43", "O 100 (Ga3) 3.99 5.20 5.06 4.71 5.27 0.28"]}, "run_times": ["r²SCAN ground state, with core levels and field gradients, in VASP, 2 runs (180 atoms): 622 to 786 s each on 16 vCPUs (AMD EPYC, Intel Xeon).", "LAK ground state, with core levels and field gradients, in VASP (180 atoms): 995 s on 16 vCPUs (AMD EPYC).", "HSE06 ground state, with core levels and field gradients, in VASP (180 atoms): 3,789 s on 16 vCPUs (AMD EPYC)."]}